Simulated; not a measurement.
{"series": "A molecule breaks one of a surface atom's bonds (the proton's relay: none; the surface: amorphous SiO₂ with 1.4 free OH per nm²; the site: 2; the bond: to *O (a back bond); the atom's end groups: F; the atom's bonds to the solid: 3)", "what_changes": "the etchant", "about": "These values are gathered from the members' own records, and the series may have further members that aren't given here. A pair of members is compared in the methods that have both. The methods disagree on it if two put it in opposite orders, each by more than any stated margin, and it's otherwise too close to tell if one is within that margin. Signs are counted likewise. A percentage is null where the mean size is within the margin. Agreement between methods doesn't show that they're right.", "quantities": [{"quantity": "the barrier from the lowest earlier minimum on the surface to the saddle, in eV", "methods_and_checks": [{"for": ["Cl₂"], "about": "Plane-wave PAW DFT on slabs in VASP 6.6.1, with no zero-point terms. A learned potential proposed the structures, r²SCAN+rVV10 converged them, and any other method is a single point on those. Where 17 saddles from the same search were set against experiments, mostly for small molecules on silicon and metals, r²SCAN+rVV10's energy from the gas was off by 0.38 eV on average (70% of their mean size), and too low in 16. Against seven measured activation energies of eliminations from silanes, halodisilanes and germanes in the gas, r²SCAN+rVV10 with zero-point terms was off by 0.18 eV on average (8%), and missed our mark on the changes between like reactions (0.28 eV off, or about 100% of their mean size). On those molecules ωB97M-V (7%) and CCSD(T) (5%) met our marks. The highest step of one atom's removal didn't predict the measured activation energies of eight whole etches of Si and SiO₂, and missed our mark. Three of those, all by halogens or their atoms, had a stage for which no path to a stable product was found, and the other five were off by 0.8 eV on average (about 80%). These checks, and any counts of repeated searches, are from calculations in our DFT code, another code. The quickest 26 of 28 steps that were searched afresh in both codes had the same sort of outcome, though in one a search found only a part of the path. Their r²SCAN+rVV10 barriers and other energies differed by a mean 0.018 eV (under 2%), and by at most 0.05 eV but for two reaction energies (0.13 and 0.28 eV), whose searches probably found different products. The other 2 weren't compared. RPBE has no dispersion term, so can put a state that dispersion binds, as it does a large adsorbed molecule, far too high. The methods' agreement is therefore also counted without it."}, {"for": ["HCl", "HF", "H₂O"], "about": "Plane-wave PAW DFT on slabs in VASP 6.6.1, with no zero-point terms. A learned potential proposed the structures, r²SCAN+rVV10 converged them, and any other method is a single point on those. Where 17 saddles from the same search were set against experiments, mostly for small molecules on silicon and metals, r²SCAN+rVV10's energy from the gas was off by 0.38 eV on average (70% of their mean size), and too low in 16. Against seven measured activation energies of eliminations from silanes, halodisilanes and germanes in the gas, r²SCAN+rVV10 with zero-point terms was off by 0.18 eV on average (8%), and missed our mark on the changes between like reactions (0.28 eV off, or about 100% of their mean size). On those molecules ωB97M-V (7%) and CCSD(T) (5%) met our marks. The highest step of one atom's removal didn't predict the measured activation energies of eight whole etches of Si and SiO₂, and missed our mark. Three of those, all by halogens or their atoms, had a stage for which no path to a stable product was found, and the other five were off by 0.8 eV on average (about 80%). These checks, and any counts of repeated searches, are from calculations in our DFT code, another code. The quickest 26 of 28 steps that were searched afresh in both codes had the same sort of outcome, though in one a search found only a part of the path. Their r²SCAN+rVV10 barriers and other energies differed by a mean 0.018 eV (under 2%), and by at most 0.05 eV but for two reaction energies (0.13 and 0.28 eV), whose searches probably found different products. The other 2 weren't compared. RPBE has no dispersion term, so can put a state that dispersion binds, as it does a large adsorbed molecule, far too high. The methods' agreement is therefore also counted without it. A value “on a cluster” is a hybrid's on the slab, corrected to the named method on a cluster that is cut from it, and so isn't independent of that hybrid's."}], "members": [{"member": "Cl₂", "note": "Its own record lists a doubt.", "r²SCAN+rVV10": 3.44, "HSE06-D3(BJ)": 3.82, "rev-vdW-DF2": 3.27, "RPBE": 3.36}, {"member": "HCl", "note": "Its own record lists a doubt.", "r²SCAN+rVV10": 1.36, "HSE06-D3(BJ)": 1.41, "rev-vdW-DF2": 1.33, "RPBE": 1.25, "ωB97M-V on a cluster": 1.43}, {"member": "HF", "note": "Its own record lists a doubt.", "r²SCAN+rVV10": 1.28, "HSE06-D3(BJ)": 1.36, "rev-vdW-DF2": 1.26, "RPBE": 1.48, "ωB97M-V on a cluster": 1.37}, {"member": "H₂O", "note": "Its own record lists a doubt. Its adsorbed state has a molecule bonded to another atom than the reacting one, and a rise from there includes any release of that.", "r²SCAN+rVV10": 1.36, "HSE06-D3(BJ)": 1.37, "rev-vdW-DF2": 1.3, "RPBE": 1.57, "ωB97M-V on a cluster": 1.4}], "agreement": {"margin": 0.03, "all methods but RPBE and ωB97M-V on a cluster": {"on_each_member's_sign": {"agree": 4, "disagree": 0}, "on_each_pair's_order": {"agree": 4, "disagree": 0, "too_close_to_tell": 2}}, "all methods": {"on_each_member's_sign": {"agree": 4, "disagree": 0}, "on_each_pair's_order": {"agree": 3, "disagree": 2, "too_close_to_tell": 1}}, "HSE06-D3(BJ) against r²SCAN+rVV10": {"on_each_member's_sign": {"agree": 4, "disagree": 0}, "on_each_pair's_order": {"agree": 4, "disagree": 0, "too_close_to_tell": 2}, "mean_difference": 0.13, "mean_absolute_difference_as_percent_of_the_mean_size": 7.0, "mean_absolute_difference_in_changes_between_members_as_percent_of_their_mean_size": 17.6}, "rev-vdW-DF2 against r²SCAN+rVV10": {"on_each_member's_sign": {"agree": 4, "disagree": 0}, "on_each_pair's_order": {"agree": 5, "disagree": 0, "too_close_to_tell": 1}, "mean_difference": -0.07, "mean_absolute_difference_as_percent_of_the_mean_size": 3.8, "mean_absolute_difference_in_changes_between_members_as_percent_of_their_mean_size": 7.4}, "RPBE against r²SCAN+rVV10": {"on_each_member's_sign": {"agree": 4, "disagree": 0}, "on_each_pair's_order": {"agree": 4, "disagree": 1, "too_close_to_tell": 1}, "mean_difference": 0.055, "mean_absolute_difference_as_percent_of_the_mean_size": 8.1, "mean_absolute_difference_in_changes_between_members_as_percent_of_their_mean_size": 19.1}, "ωB97M-V on a cluster against r²SCAN+rVV10": {"on_each_member's_sign": {"agree": 3, "disagree": 0}, "on_each_pair's_order": {"agree": 1, "disagree": 0, "too_close_to_tell": 2}, "mean_difference": 0.0667, "mean_absolute_difference_as_percent_of_the_mean_size": 5.0, "mean_absolute_difference_in_changes_between_members_as_percent_of_their_mean_size": 62.5}}}, {"quantity": "the largest rise on the whole way from the reactants to the products, any desorption included, in eV", "methods_and_checks": [{"for": ["Cl₂"], "about": "Plane-wave PAW DFT on slabs in VASP 6.6.1, with no zero-point terms. A learned potential proposed the structures, r²SCAN+rVV10 converged them, and any other method is a single point on those. Where 17 saddles from the same search were set against experiments, mostly for small molecules on silicon and metals, r²SCAN+rVV10's energy from the gas was off by 0.38 eV on average (70% of their mean size), and too low in 16. Against seven measured activation energies of eliminations from silanes, halodisilanes and germanes in the gas, r²SCAN+rVV10 with zero-point terms was off by 0.18 eV on average (8%), and missed our mark on the changes between like reactions (0.28 eV off, or about 100% of their mean size). On those molecules ωB97M-V (7%) and CCSD(T) (5%) met our marks. The highest step of one atom's removal didn't predict the measured activation energies of eight whole etches of Si and SiO₂, and missed our mark. Three of those, all by halogens or their atoms, had a stage for which no path to a stable product was found, and the other five were off by 0.8 eV on average (about 80%). These checks, and any counts of repeated searches, are from calculations in our DFT code, another code. The quickest 26 of 28 steps that were searched afresh in both codes had the same sort of outcome, though in one a search found only a part of the path. Their r²SCAN+rVV10 barriers and other energies differed by a mean 0.018 eV (under 2%), and by at most 0.05 eV but for two reaction energies (0.13 and 0.28 eV), whose searches probably found different products. The other 2 weren't compared. RPBE has no dispersion term, so can put a state that dispersion binds, as it does a large adsorbed molecule, far too high. The methods' agreement is therefore also counted without it."}, {"for": ["HCl", "HF", "H₂O"], "about": "Plane-wave PAW DFT on slabs in VASP 6.6.1, with no zero-point terms. A learned potential proposed the structures, r²SCAN+rVV10 converged them, and any other method is a single point on those. Where 17 saddles from the same search were set against experiments, mostly for small molecules on silicon and metals, r²SCAN+rVV10's energy from the gas was off by 0.38 eV on average (70% of their mean size), and too low in 16. Against seven measured activation energies of eliminations from silanes, halodisilanes and germanes in the gas, r²SCAN+rVV10 with zero-point terms was off by 0.18 eV on average (8%), and missed our mark on the changes between like reactions (0.28 eV off, or about 100% of their mean size). On those molecules ωB97M-V (7%) and CCSD(T) (5%) met our marks. The highest step of one atom's removal didn't predict the measured activation energies of eight whole etches of Si and SiO₂, and missed our mark. Three of those, all by halogens or their atoms, had a stage for which no path to a stable product was found, and the other five were off by 0.8 eV on average (about 80%). These checks, and any counts of repeated searches, are from calculations in our DFT code, another code. The quickest 26 of 28 steps that were searched afresh in both codes had the same sort of outcome, though in one a search found only a part of the path. Their r²SCAN+rVV10 barriers and other energies differed by a mean 0.018 eV (under 2%), and by at most 0.05 eV but for two reaction energies (0.13 and 0.28 eV), whose searches probably found different products. The other 2 weren't compared. RPBE has no dispersion term, so can put a state that dispersion binds, as it does a large adsorbed molecule, far too high. The methods' agreement is therefore also counted without it. A value “on a cluster” is a hybrid's on the slab, corrected to the named method on a cluster that is cut from it, and so isn't independent of that hybrid's."}], "members": [{"member": "Cl₂", "note": "Its own record lists a doubt.", "r²SCAN+rVV10": 3.44, "HSE06-D3(BJ)": 3.82, "rev-vdW-DF2": 3.27, "RPBE": 3.49}, {"member": "HCl", "note": "Its own record lists a doubt.", "r²SCAN+rVV10": 1.36, "HSE06-D3(BJ)": 1.41, "rev-vdW-DF2": 1.33, "RPBE": 1.41, "ωB97M-V on a cluster": 1.43}, {"member": "HF", "note": "Its own record lists a doubt.", "r²SCAN+rVV10": 1.28, "HSE06-D3(BJ)": 1.36, "rev-vdW-DF2": 1.26, "RPBE": 1.48, "ωB97M-V on a cluster": 1.37}, {"member": "H₂O", "note": "Its own record lists a doubt. Its adsorbed state has a molecule bonded to another atom than the reacting one, and a rise from there includes any release of that.", "r²SCAN+rVV10": 1.36, "HSE06-D3(BJ)": 1.37, "rev-vdW-DF2": 1.3, "RPBE": 1.57, "ωB97M-V on a cluster": 1.4}], "agreement": {"margin": 0.03, "all methods but RPBE and ωB97M-V on a cluster": {"on_each_member's_sign": {"agree": 4, "disagree": 0}, "on_each_pair's_order": {"agree": 4, "disagree": 0, "too_close_to_tell": 2}}, "all methods": {"on_each_member's_sign": {"agree": 4, "disagree": 0}, "on_each_pair's_order": {"agree": 3, "disagree": 2, "too_close_to_tell": 1}}, "HSE06-D3(BJ) against r²SCAN+rVV10": {"on_each_member's_sign": {"agree": 4, "disagree": 0}, "on_each_pair's_order": {"agree": 4, "disagree": 0, "too_close_to_tell": 2}, "mean_difference": 0.13, "mean_absolute_difference_as_percent_of_the_mean_size": 7.0, "mean_absolute_difference_in_changes_between_members_as_percent_of_their_mean_size": 17.6}, "rev-vdW-DF2 against r²SCAN+rVV10": {"on_each_member's_sign": {"agree": 4, "disagree": 0}, "on_each_pair's_order": {"agree": 5, "disagree": 0, "too_close_to_tell": 1}, "mean_difference": -0.07, "mean_absolute_difference_as_percent_of_the_mean_size": 3.8, "mean_absolute_difference_in_changes_between_members_as_percent_of_their_mean_size": 7.4}, "RPBE against r²SCAN+rVV10": {"on_each_member's_sign": {"agree": 4, "disagree": 0}, "on_each_pair's_order": {"agree": 4, "disagree": 1, "too_close_to_tell": 1}, "mean_difference": 0.128, "mean_absolute_difference_as_percent_of_the_mean_size": 6.9, "mean_absolute_difference_in_changes_between_members_as_percent_of_their_mean_size": 9.7}, "ωB97M-V on a cluster against r²SCAN+rVV10": {"on_each_member's_sign": {"agree": 3, "disagree": 0}, "on_each_pair's_order": {"agree": 1, "disagree": 0, "too_close_to_tell": 2}, "mean_difference": 0.0667, "mean_absolute_difference_as_percent_of_the_mean_size": 5.0, "mean_absolute_difference_in_changes_between_members_as_percent_of_their_mean_size": 62.5}}}, {"quantity": "the saddle's energy from the gas, in eV", "methods_and_checks": [{"for": ["Cl₂"], "about": "Plane-wave PAW DFT on slabs in VASP 6.6.1, with no zero-point terms. A learned potential proposed the structures, r²SCAN+rVV10 converged them, and any other method is a single point on those. Where 17 saddles from the same search were set against experiments, mostly for small molecules on silicon and metals, r²SCAN+rVV10's energy from the gas was off by 0.38 eV on average (70% of their mean size), and too low in 16. Against seven measured activation energies of eliminations from silanes, halodisilanes and germanes in the gas, r²SCAN+rVV10 with zero-point terms was off by 0.18 eV on average (8%), and missed our mark on the changes between like reactions (0.28 eV off, or about 100% of their mean size). On those molecules ωB97M-V (7%) and CCSD(T) (5%) met our marks. The highest step of one atom's removal didn't predict the measured activation energies of eight whole etches of Si and SiO₂, and missed our mark. Three of those, all by halogens or their atoms, had a stage for which no path to a stable product was found, and the other five were off by 0.8 eV on average (about 80%). These checks, and any counts of repeated searches, are from calculations in our DFT code, another code. The quickest 26 of 28 steps that were searched afresh in both codes had the same sort of outcome, though in one a search found only a part of the path. Their r²SCAN+rVV10 barriers and other energies differed by a mean 0.018 eV (under 2%), and by at most 0.05 eV but for two reaction energies (0.13 and 0.28 eV), whose searches probably found different products. The other 2 weren't compared. RPBE has no dispersion term, so can put a state that dispersion binds, as it does a large adsorbed molecule, far too high. The methods' agreement is therefore also counted without it."}, {"for": ["HCl", "HF", "H₂O"], "about": "Plane-wave PAW DFT on slabs in VASP 6.6.1, with no zero-point terms. A learned potential proposed the structures, r²SCAN+rVV10 converged them, and any other method is a single point on those. Where 17 saddles from the same search were set against experiments, mostly for small molecules on silicon and metals, r²SCAN+rVV10's energy from the gas was off by 0.38 eV on average (70% of their mean size), and too low in 16. Against seven measured activation energies of eliminations from silanes, halodisilanes and germanes in the gas, r²SCAN+rVV10 with zero-point terms was off by 0.18 eV on average (8%), and missed our mark on the changes between like reactions (0.28 eV off, or about 100% of their mean size). On those molecules ωB97M-V (7%) and CCSD(T) (5%) met our marks. The highest step of one atom's removal didn't predict the measured activation energies of eight whole etches of Si and SiO₂, and missed our mark. Three of those, all by halogens or their atoms, had a stage for which no path to a stable product was found, and the other five were off by 0.8 eV on average (about 80%). These checks, and any counts of repeated searches, are from calculations in our DFT code, another code. The quickest 26 of 28 steps that were searched afresh in both codes had the same sort of outcome, though in one a search found only a part of the path. Their r²SCAN+rVV10 barriers and other energies differed by a mean 0.018 eV (under 2%), and by at most 0.05 eV but for two reaction energies (0.13 and 0.28 eV), whose searches probably found different products. The other 2 weren't compared. RPBE has no dispersion term, so can put a state that dispersion binds, as it does a large adsorbed molecule, far too high. The methods' agreement is therefore also counted without it. A value “on a cluster” is a hybrid's on the slab, corrected to the named method on a cluster that is cut from it, and so isn't independent of that hybrid's."}], "members": [{"member": "Cl₂", "note": "Its own record lists a doubt.", "r²SCAN+rVV10": 3.08, "HSE06-D3(BJ)": 3.43, "rev-vdW-DF2": 2.93, "RPBE": 3.49}, {"member": "HCl", "note": "Its own record lists a doubt.", "r²SCAN+rVV10": 0.89, "HSE06-D3(BJ)": 0.94, "rev-vdW-DF2": 0.88, "RPBE": 1.41, "ωB97M-V on a cluster": 1.04}, {"member": "HF", "note": "Its own record lists a doubt.", "r²SCAN+rVV10": 0.65, "HSE06-D3(BJ)": 0.79, "rev-vdW-DF2": 0.68, "RPBE": 1.17, "ωB97M-V on a cluster": 0.81}, {"member": "H₂O", "note": "Its own record lists a doubt. Its adsorbed state has a molecule bonded to another atom than the reacting one, and a rise from there includes any release of that.", "r²SCAN+rVV10": 0.41, "HSE06-D3(BJ)": 0.52, "rev-vdW-DF2": 0.52, "RPBE": 1.28, "ωB97M-V on a cluster": 0.53}], "agreement": {"margin": 0.03, "all methods but RPBE and ωB97M-V on a cluster": {"on_each_member's_sign": {"agree": 4, "disagree": 0}, "on_each_pair's_order": {"agree": 6, "disagree": 0}}, "all methods": {"on_each_member's_sign": {"agree": 4, "disagree": 0}, "on_each_pair's_order": {"agree": 5, "disagree": 1}}, "HSE06-D3(BJ) against r²SCAN+rVV10": {"on_each_member's_sign": {"agree": 4, "disagree": 0}, "on_each_pair's_order": {"agree": 6, "disagree": 0}, "mean_difference": 0.163, "mean_absolute_difference_as_percent_of_the_mean_size": 12.9, "mean_absolute_difference_in_changes_between_members_as_percent_of_their_mean_size": 11.3}, "rev-vdW-DF2 against r²SCAN+rVV10": {"on_each_member's_sign": {"agree": 4, "disagree": 0}, "on_each_pair's_order": {"agree": 6, "disagree": 0}, "mean_difference": -0.005, "mean_absolute_difference_as_percent_of_the_mean_size": 6.0, "mean_absolute_difference_in_changes_between_members_as_percent_of_their_mean_size": 9.9}, "RPBE against r²SCAN+rVV10": {"on_each_member's_sign": {"agree": 4, "disagree": 0}, "on_each_pair's_order": {"agree": 5, "disagree": 1}, "mean_difference": 0.58, "mean_absolute_difference_as_percent_of_the_mean_size": 46.1, "mean_absolute_difference_in_changes_between_members_as_percent_of_their_mean_size": 16.7}, "ωB97M-V on a cluster against r²SCAN+rVV10": {"on_each_member's_sign": {"agree": 3, "disagree": 0}, "on_each_pair's_order": {"agree": 3, "disagree": 0}, "mean_difference": 0.143, "mean_absolute_difference_as_percent_of_the_mean_size": 22.1, "mean_absolute_difference_in_changes_between_members_as_percent_of_their_mean_size": 8.3}}}, {"quantity": "the adsorption energy, in eV", "methods_and_checks": [{"for": ["Cl₂"], "about": "Plane-wave PAW DFT on slabs in VASP 6.6.1, with no zero-point terms. A learned potential proposed the structures, r²SCAN+rVV10 converged them, and any other method is a single point on those. Where 17 saddles from the same search were set against experiments, mostly for small molecules on silicon and metals, r²SCAN+rVV10's energy from the gas was off by 0.38 eV on average (70% of their mean size), and too low in 16. Against seven measured activation energies of eliminations from silanes, halodisilanes and germanes in the gas, r²SCAN+rVV10 with zero-point terms was off by 0.18 eV on average (8%), and missed our mark on the changes between like reactions (0.28 eV off, or about 100% of their mean size). On those molecules ωB97M-V (7%) and CCSD(T) (5%) met our marks. The highest step of one atom's removal didn't predict the measured activation energies of eight whole etches of Si and SiO₂, and missed our mark. Three of those, all by halogens or their atoms, had a stage for which no path to a stable product was found, and the other five were off by 0.8 eV on average (about 80%). These checks, and any counts of repeated searches, are from calculations in our DFT code, another code. The quickest 26 of 28 steps that were searched afresh in both codes had the same sort of outcome, though in one a search found only a part of the path. Their r²SCAN+rVV10 barriers and other energies differed by a mean 0.018 eV (under 2%), and by at most 0.05 eV but for two reaction energies (0.13 and 0.28 eV), whose searches probably found different products. The other 2 weren't compared. RPBE has no dispersion term, so can put a state that dispersion binds, as it does a large adsorbed molecule, far too high. The methods' agreement is therefore also counted without it."}, {"for": ["HCl", "HF", "H₂O"], "about": "Plane-wave PAW DFT on slabs in VASP 6.6.1, with no zero-point terms. A learned potential proposed the structures, r²SCAN+rVV10 converged them, and any other method is a single point on those. Where 17 saddles from the same search were set against experiments, mostly for small molecules on silicon and metals, r²SCAN+rVV10's energy from the gas was off by 0.38 eV on average (70% of their mean size), and too low in 16. Against seven measured activation energies of eliminations from silanes, halodisilanes and germanes in the gas, r²SCAN+rVV10 with zero-point terms was off by 0.18 eV on average (8%), and missed our mark on the changes between like reactions (0.28 eV off, or about 100% of their mean size). On those molecules ωB97M-V (7%) and CCSD(T) (5%) met our marks. The highest step of one atom's removal didn't predict the measured activation energies of eight whole etches of Si and SiO₂, and missed our mark. Three of those, all by halogens or their atoms, had a stage for which no path to a stable product was found, and the other five were off by 0.8 eV on average (about 80%). These checks, and any counts of repeated searches, are from calculations in our DFT code, another code. The quickest 26 of 28 steps that were searched afresh in both codes had the same sort of outcome, though in one a search found only a part of the path. Their r²SCAN+rVV10 barriers and other energies differed by a mean 0.018 eV (under 2%), and by at most 0.05 eV but for two reaction energies (0.13 and 0.28 eV), whose searches probably found different products. The other 2 weren't compared. RPBE has no dispersion term, so can put a state that dispersion binds, as it does a large adsorbed molecule, far too high. The methods' agreement is therefore also counted without it. A value “on a cluster” is a hybrid's on the slab, corrected to the named method on a cluster that is cut from it, and so isn't independent of that hybrid's."}], "members": [{"member": "Cl₂", "note": "Its own record lists a doubt.", "r²SCAN+rVV10": -0.36, "HSE06-D3(BJ)": -0.39, "rev-vdW-DF2": -0.34, "RPBE": 0.13}, {"member": "HCl", "note": "Its own record lists a doubt.", "r²SCAN+rVV10": -0.48, "HSE06-D3(BJ)": -0.47, "rev-vdW-DF2": -0.45, "RPBE": 0.16, "ωB97M-V on a cluster": -0.4}, {"member": "HF", "note": "Its own record lists a doubt.", "r²SCAN+rVV10": -0.63, "HSE06-D3(BJ)": -0.57, "rev-vdW-DF2": -0.58, "RPBE": -0.31, "ωB97M-V on a cluster": -0.56}, {"member": "H₂O", "note": "Its own record lists a doubt. Its adsorbed state has a molecule bonded to another atom than the reacting one, and a rise from there includes any release of that.", "r²SCAN+rVV10": -0.95, "HSE06-D3(BJ)": -0.84, "rev-vdW-DF2": -0.78, "RPBE": -0.29, "ωB97M-V on a cluster": -0.87}], "agreement": {"margin": 0.03, "all methods but RPBE and ωB97M-V on a cluster": {"on_each_member's_sign": {"agree": 4, "disagree": 0}, "on_each_pair's_order": {"agree": 6, "disagree": 0}}, "all methods": {"on_each_member's_sign": {"agree": 2, "disagree": 2}, "on_each_pair's_order": {"agree": 4, "disagree": 0, "too_close_to_tell": 2}}, "HSE06-D3(BJ) against r²SCAN+rVV10": {"on_each_member's_sign": {"agree": 4, "disagree": 0}, "on_each_pair's_order": {"agree": 6, "disagree": 0}, "mean_difference": 0.0375, "mean_absolute_difference_as_percent_of_the_mean_size": 8.7, "mean_absolute_difference_in_changes_between_members_as_percent_of_their_mean_size": 24.5}, "rev-vdW-DF2 against r²SCAN+rVV10": {"on_each_member's_sign": {"agree": 4, "disagree": 0}, "on_each_pair's_order": {"agree": 6, "disagree": 0}, "mean_difference": 0.0675, "mean_absolute_difference_as_percent_of_the_mean_size": 11.2, "mean_absolute_difference_in_changes_between_members_as_percent_of_their_mean_size": 24.5}, "RPBE against r²SCAN+rVV10": {"on_each_member's_sign": {"agree": 2, "disagree": 2}, "on_each_pair's_order": {"agree": 4, "disagree": 0, "too_close_to_tell": 2}, "mean_difference": 0.527, "mean_absolute_difference_as_percent_of_the_mean_size": 87.2, "mean_absolute_difference_in_changes_between_members_as_percent_of_their_mean_size": 60.9}, "ωB97M-V on a cluster against r²SCAN+rVV10": {"on_each_member's_sign": {"agree": 3, "disagree": 0}, "on_each_pair's_order": {"agree": 3, "disagree": 0}, "mean_difference": 0.0767, "mean_absolute_difference_as_percent_of_the_mean_size": 11.2, "mean_absolute_difference_in_changes_between_members_as_percent_of_their_mean_size": 2.1}}}, {"quantity": "the reaction energy, in eV", "methods_and_checks": [{"for": ["Cl₂"], "about": "Plane-wave PAW DFT on slabs in VASP 6.6.1, with no zero-point terms. A learned potential proposed the structures, r²SCAN+rVV10 converged them, and any other method is a single point on those. Where 17 saddles from the same search were set against experiments, mostly for small molecules on silicon and metals, r²SCAN+rVV10's energy from the gas was off by 0.38 eV on average (70% of their mean size), and too low in 16. Against seven measured activation energies of eliminations from silanes, halodisilanes and germanes in the gas, r²SCAN+rVV10 with zero-point terms was off by 0.18 eV on average (8%), and missed our mark on the changes between like reactions (0.28 eV off, or about 100% of their mean size). On those molecules ωB97M-V (7%) and CCSD(T) (5%) met our marks. The highest step of one atom's removal didn't predict the measured activation energies of eight whole etches of Si and SiO₂, and missed our mark. Three of those, all by halogens or their atoms, had a stage for which no path to a stable product was found, and the other five were off by 0.8 eV on average (about 80%). These checks, and any counts of repeated searches, are from calculations in our DFT code, another code. The quickest 26 of 28 steps that were searched afresh in both codes had the same sort of outcome, though in one a search found only a part of the path. Their r²SCAN+rVV10 barriers and other energies differed by a mean 0.018 eV (under 2%), and by at most 0.05 eV but for two reaction energies (0.13 and 0.28 eV), whose searches probably found different products. The other 2 weren't compared. RPBE has no dispersion term, so can put a state that dispersion binds, as it does a large adsorbed molecule, far too high. The methods' agreement is therefore also counted without it."}, {"for": ["HCl", "HF", "H₂O"], "about": "Plane-wave PAW DFT on slabs in VASP 6.6.1, with no zero-point terms. A learned potential proposed the structures, r²SCAN+rVV10 converged them, and any other method is a single point on those. Where 17 saddles from the same search were set against experiments, mostly for small molecules on silicon and metals, r²SCAN+rVV10's energy from the gas was off by 0.38 eV on average (70% of their mean size), and too low in 16. Against seven measured activation energies of eliminations from silanes, halodisilanes and germanes in the gas, r²SCAN+rVV10 with zero-point terms was off by 0.18 eV on average (8%), and missed our mark on the changes between like reactions (0.28 eV off, or about 100% of their mean size). On those molecules ωB97M-V (7%) and CCSD(T) (5%) met our marks. The highest step of one atom's removal didn't predict the measured activation energies of eight whole etches of Si and SiO₂, and missed our mark. Three of those, all by halogens or their atoms, had a stage for which no path to a stable product was found, and the other five were off by 0.8 eV on average (about 80%). These checks, and any counts of repeated searches, are from calculations in our DFT code, another code. The quickest 26 of 28 steps that were searched afresh in both codes had the same sort of outcome, though in one a search found only a part of the path. Their r²SCAN+rVV10 barriers and other energies differed by a mean 0.018 eV (under 2%), and by at most 0.05 eV but for two reaction energies (0.13 and 0.28 eV), whose searches probably found different products. The other 2 weren't compared. RPBE has no dispersion term, so can put a state that dispersion binds, as it does a large adsorbed molecule, far too high. The methods' agreement is therefore also counted without it. A value “on a cluster” is a hybrid's on the slab, corrected to the named method on a cluster that is cut from it, and so isn't independent of that hybrid's."}], "members": [{"member": "Cl₂", "note": "Its own record lists a doubt. It's to the lowest product found, which is at another bond or site than the path. The path's own is +0.12 eV in r²SCAN+rVV10. ", "r²SCAN+rVV10": -0.6, "HSE06-D3(BJ)": -0.59, "rev-vdW-DF2": -0.38, "RPBE": 0.05}, {"member": "HCl", "note": "Its own record lists a doubt.", "r²SCAN+rVV10": -1.3, "HSE06-D3(BJ)": -1.34, "rev-vdW-DF2": -1.11, "RPBE": -0.89, "ωB97M-V on a cluster": -1.25}, {"member": "HF", "note": "Its own record lists a doubt.", "r²SCAN+rVV10": -2.17, "HSE06-D3(BJ)": -2.04, "rev-vdW-DF2": -1.83, "RPBE": -1.54, "ωB97M-V on a cluster": -2.07}, {"member": "H₂O", "note": "Its own record lists a doubt. Its adsorbed state has a molecule bonded to another atom than the reacting one, and a rise from there includes any release of that.", "r²SCAN+rVV10": -1.88, "HSE06-D3(BJ)": -1.82, "rev-vdW-DF2": -1.59, "RPBE": -1.2, "ωB97M-V on a cluster": -1.81}], "agreement": {"margin": 0.03, "all methods but RPBE and ωB97M-V on a cluster": {"on_each_member's_sign": {"agree": 4, "disagree": 0}, "on_each_pair's_order": {"agree": 6, "disagree": 0}}, "all methods": {"on_each_member's_sign": {"agree": 3, "disagree": 1}, "on_each_pair's_order": {"agree": 6, "disagree": 0}}, "HSE06-D3(BJ) against r²SCAN+rVV10": {"on_each_member's_sign": {"agree": 4, "disagree": 0}, "on_each_pair's_order": {"agree": 6, "disagree": 0}, "mean_difference": 0.04, "mean_absolute_difference_as_percent_of_the_mean_size": 4.0, "mean_absolute_difference_in_changes_between_members_as_percent_of_their_mean_size": 10.6}, "rev-vdW-DF2 against r²SCAN+rVV10": {"on_each_member's_sign": {"agree": 4, "disagree": 0}, "on_each_pair's_order": {"agree": 6, "disagree": 0}, "mean_difference": 0.26, "mean_absolute_difference_as_percent_of_the_mean_size": 17.5, "mean_absolute_difference_in_changes_between_members_as_percent_of_their_mean_size": 9.8}, "RPBE against r²SCAN+rVV10": {"on_each_member's_sign": {"agree": 3, "disagree": 1}, "on_each_pair's_order": {"agree": 6, "disagree": 0}, "mean_difference": 0.593, "mean_absolute_difference_as_percent_of_the_mean_size": 39.8, "mean_absolute_difference_in_changes_between_members_as_percent_of_their_mean_size": 15.7}, "ωB97M-V on a cluster against r²SCAN+rVV10": {"on_each_member's_sign": {"agree": 3, "disagree": 0}, "on_each_pair's_order": {"agree": 3, "disagree": 0}, "mean_difference": 0.0733, "mean_absolute_difference_as_percent_of_the_mean_size": 4.1, "mean_absolute_difference_in_changes_between_members_as_percent_of_their_mean_size": 5.7}}}]}